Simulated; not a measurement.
{"formula": "K2SO4", "space_group": "Pnma", "property": "Seebeck coefficient against doping and temperature", "of": {"carriers": "holes"}, "method": {"name": "Boltzmann equation at a constant relaxation time, on r²SCAN's bands with spin–orbit coupling", "program": "The DFT code and BoltzTraP2 26.3.1", "known_error": "In our only tests with gaps over 1 eV in r²SCAN, on three oxides and TiCoSb, whose gaps reach 2.2 eV, it fell short of all 14 measured coefficients, typically by a third. Our checks add no k-points between the lines that a note describes, so a value can occasionally be off by several times what they show, above all where many bands cross near an edge, as in a supercell."}, "notes": ["Each mass is that of one parabolic band with as many holes and the same conductivity or Seebeck coefficient.", "The values without an axis are for grains of all orientations side by side.", "While one sign of carrier conducts, the coefficient depends on how the relaxation time changes with energy, and not on its length. The second set of values has scattering in proportion to the density of states, which in doped crystals missed measurements by more, nearly always falling short, and sometimes had the wrong sign.", "Doping only moves the Fermi level in the static crystal's bands, which is crude at 10²¹ per cm³. Phonon drag and polarons are left out, and whether the crystal can be so doped or so heated isn't calculated.", "The remaining notes are on the crystal's structure and ground state.", "The gap in r²SCAN is typically 20 to 30% too narrow, by our tests."], "caution": "Some of these results are doubtful; see the notes after them.", "values": {"net_doping_per_cm3": [1e+18, 1e+19, 1e+20, 1e+21], "seebeck_coefficient_microvolt_per_K": {"300 K": [743, 545, 349, 174], "600 K": [845, 646, 448, 254], "900 K": [885, 687, 488, 291]}, "seebeck_coefficient_with_scattering_by_density_of_states_microvolt_per_K": {"300 K": [653, 455, 259, 79], "600 K": [766, 568, 370, 178], "900 K": [827, 628, 430, 234]}, "seebeck_coefficient_by_axis_microvolt_per_K": {"a": {"300 K": [773, 574, 379, 201], "600 K": [849, 650, 452, 255], "900 K": [878, 679, 481, 282]}, "b": {"300 K": [715, 517, 322, 148], "600 K": [842, 644, 446, 255], "900 K": [893, 695, 497, 301]}, "c": {"300 K": [740, 542, 346, 166], "600 K": [841, 643, 445, 251], "900 K": [888, 689, 491, 294]}}, "conductivity_over_relaxation_time_1e18_per_ohm_m_s": {"300 K": [0.0034, 0.034, 0.33, 2.7], "600 K": [0.0018, 0.018, 0.17, 1.6], "900 K": [0.0012, 0.012, 0.12, 1.1]}, "conductivity_over_relaxation_time_by_axis_1e18_per_ohm_m_s": {"a": {"300 K": [0.0038, 0.038, 0.38, 3.5], "600 K": [0.0023, 0.023, 0.23, 2.2], "900 K": [0.0015, 0.015, 0.15, 1.5]}, "b": {"300 K": [0.0039, 0.039, 0.37, 2.8], "600 K": [0.0018, 0.018, 0.18, 1.6], "900 K": [0.0012, 0.012, 0.12, 1.2]}, "c": {"300 K": [0.0024, 0.024, 0.23, 1.9], "600 K": [0.0012, 0.012, 0.12, 1.1], "900 K": [0.0008, 0.008, 0.079, 0.76]}}, "fermi_level_below_the_valence_band_top_eV": {"300 K": [-0.16, -0.1, -0.04, 0.03], "600 K": [-0.4, -0.28, -0.16, -0.04], "900 K": [-0.66, -0.48, -0.3, -0.12]}, "conductivity_mass_in_electron_masses": {"300 K": [8.4, 8.4, 8.6, 10], "600 K": [16, 16, 16, 17], "900 K": [24, 24, 24, 25]}, "seebeck_mass_in_electron_masses": {"300 K": [6.9, 6.9, 7.0, 7.7], "600 K": [7.6, 7.6, 7.6, 7.6], "900 K": [6.9, 6.9, 6.9, 6.8]}, "highest_power_factor_over_relaxation_time_1e10_W_per_m_K2_s": {"300 K": 8.3, "600 K": 10, "900 K": 9.5}, "doping_at_that_power_factor_per_cm3": {"300 K": 1e+21, "600 K": 1e+21, "900 K": 1e+21}, "seebeck_coefficient_at_that_power_factor_microvolt_per_K": {"300 K": 174, "600 K": 254, "900 K": 291}, "gap_of_these_bands_eV": 6.29}, "structure": {"cell": {"a": 7.459, "b": 5.74, "c": 10.038}, "sites": [["K", "4c", 0.0115, 0.25, 0.2013], ["K", "4c", 0.3295, 0.25, 0.9105], ["S", "4c", 0.2672, 0.25, 0.58], ["O", "4c", 0.2013, 0.25, 0.4399], ["O", "4c", 0.4652, 0.25, 0.5834], ["O", "8d", 0.1976, 0.0388, 0.6482]], "relaxed_in": "r²SCAN", "starting_structure": "a measured one from the Crystallography Open Database"}, "ground_state": {"method": "r²SCAN", "program": "dft", "energy_above_hull_meV_per_atom": 0, "magnetic_order": "none"}, "notes_on_the_results": {"notes": ["The holes are so heavy that they may hop rather than move in bands, which the calculation assumes.", "The bands have a gap of 6.29 eV, against a gap of 6.29 eV without spin–orbit coupling.", "Within 0.3 eV of their top, the valence bands have maxima at Γ (one valley), at the zone-boundary point k = (0, 0, 0.5) (one valley, 0.05 eV lower), at the zone-boundary point k = (0, 0.5, 0.5) (one valley, shared by 2 bands, 0.06 eV lower), at the zone-boundary point k = (0, 0.5, 0) (one valley, 0.12 eV lower) and further off at other points. Here k is in the reciprocal axes of the conventional cell. Valleys with a barrier of under 15 meV between them count as one. Where two bands cross, the interpolation can make the crossing look like a valley.", "The sums count the calculated bands' states within 1.2 eV of the band edges, with BoltzTraP2's limit on the Fermi function's argument (fd._FD_XMAX) set to 60. For the second set, our script finds the mean squared velocity at each energy in bins of 0.005 meV, on up to eight randomly shifted k-meshes.", "BoltzTraP2 interpolated the bands from 219 k-points that symmetry leaves distinct, and misses further points near the edges by about 1 meV. The crystal's lattice planes lie up to 10.0 Å apart, so each k-point near a band edge was put on a line of 12 across the zone, at right angles to those planes. As a check, the sums were repeated with lines of half as many, and with a Fourier series that is smoother from one line to the next, each time with other random shifts. That changes the given tables of Seebeck coefficients and conductivities by 5% or less, with a coefficient's size taken as at least 86 μV/K and at most 500.", "The highest power factor is sought among the dopings of 10¹⁷ to 10²¹ per cm³ that give the coefficient the carriers' own sign, and leave the Fermi level within 0.5 eV of the gap. At 300, 600 and 900 K it is still rising at one of those limits.", "The remaining notes are on the crystal's structure and ground state.", "Learned potentials relaxed some other structures of this formula and put them higher, and DFT didn't calculate them, so one may still be lower."]}, "run_times": {"this_property": ["r²SCAN+SOC single point with band energies, 3 runs (28 atoms, 24 k-points): from 24 s (bands at 24 k-points) to 55 s (bands at 52 k-points) on 16 vCPUs (AMD EPYC), summing to 1.8 min.", "r²SCAN+SOC single point with band energies (28 atoms, 24 k-points, bands at 144 k-points): 4.3 min on 16 vCPUs (Intel Xeon).", "BoltzTraP2, band interpolation and Boltzmann transport, 3 runs (28 atoms, 14 bands): from 15 s (219 irreducible k-points) to 18 s (151 irreducible k-points) on 4 vCPUs (Intel Xeon), summing to 49 s.", "BoltzTraP2, band interpolation and search for valleys (28 atoms, 14 bands, 81 irreducible k-points): 2 s on 4 vCPUs (Intel Xeon).", "Together these used 1.7 vCPU-hours."]}}